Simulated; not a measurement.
{"formula": "Ti(CO3)2", "space_group": "P2_1/c", "property": "surface energy and band edges", "of": {"face": "(0 1 0)", "terminations": ["O, with Ti at 0.59 Å beneath it as cut", "2 O, with C at 0.21 Å beneath it as cut"]}, "method": {"name": "r²SCAN on a slab, with HSE06 for the band edges that are marked so", "program": "dft", "known_error": "In our tests on ten faces, ionisation energies were on average 0.4 eV off in HSE06 and 0.8 in r²SCAN, and up to 1.1 and 1.7 too low (MgO), and seven faces' affinities 0.3 and 0.4 eV off on average, and up to 0.9 and 1.2; the surface energy is untested."}, "notes": ["The band edges are the crystal's own, and leave out the face's states in the gap, which either side may hold.", "The cut breaks 7.7 Ti–O (1.91 to 2.00 Å) and 3.8 C–O (1.28 Å) bonds per nm², for the two new faces together.", "The slab's two sides differ, so its energy and stress are their means, and any pair of numbers is in the order of the terminations.", "The slab is bare and stoichiometric. A learned potential (PET-OMat) chose its cut and starting positions, from which r²SCAN relaxed it, with its middle held. A reconstruction may have been missed.", "The remaining notes are on the crystal's structure and ground state.", "The gap in r²SCAN is typically 20 to 30% too narrow, by our tests."], "caution": "Some of these results are doubtful; see the notes after them.", "structure": {"cell": {"a": 4.716, "b": 8.043, "c": 6.383, "beta": 120.23}, "sites": [["Ti", "2a", 0, 0, 0], ["C", "4e", 0.3687, 0.1926, 0.7989], ["O", "4e", 0.2077, 0.0734, 0.8235], ["O", "4e", 0.2385, 0.1622, 0.2451], ["O", "4e", 0.3503, 0.6704, 0.6759]], "relaxed_in": "r²SCAN", "starting_structure": "a calculated one from the Open Quantum Materials Database", "slab": {"atoms": 54, "thickness_A": 24.1, "surface_cell": {"a": 4.72, "b": 5.72, "gamma": 74.8}}}, "values": {"mean_surface_energy_J_per_m2": 0.78, "ionisation_energy_eV": [9.64, 8.71], "electron_affinity_eV": [7.32, 6.39], "ionisation_energy_hse06_eV": [10.55, 9.64], "electron_affinity_hse06_eV": [7.02, 6.11], "filled_surface_states_above_valence_top_eV": 0.61, "mean_tensile_surface_stress_averaged_over_directions_N_per_m": -0.6, "outer_atoms_move_out_from_slab_middle_A": [{"O": 0.56}, {"O": {"least": -0.32, "greatest": 1.15}}]}, "ground_state": {"method": "r²SCAN", "program": "dft", "energy_above_hull_meV_per_atom": 47, "magnetic_order": "none"}, "notes_on_the_results": {"notes": ["Relaxing moves O atoms by up to 1.6 Å, so the values are of a face that has rearranged, and may no longer end as it was cut."]}, "run_times": {"this_property": ["The learned potential PET-OMat, first guess at the structure, which DFT may not use (18 atoms): 14 s on 4 vCPUs (AMD EPYC).", "The learned potential PET-OMat, screening and relaxations of candidate slabs, 3 runs (at most 128 atoms): from 5.5 min (1 face) to 13 min (13 faces) on 16 vCPUs, summing to 24 min.", "r²SCAN single point, 11 runs: from 10 s (54 atoms, 6 k-points, cell with vacuum) to 96 s (54 atoms, 84 k-points, cell with vacuum) on 16 vCPUs (AMD EPYC), summing to 5.0 min.", "r²SCAN single point, 4 runs: from 11 s (18 atoms, 60 k-points) to 23 s (36 atoms, 6 k-points, cell with vacuum) on 4 vCPUs (AMD EPYC), summing to 66 s.", "r²SCAN single point, 5 runs: from 7 s (18 atoms, 90 k-points) to 87 s (54 atoms, 15 k-points, cell with vacuum) on 4 vCPUs, summing to 3.0 min.", "r²SCAN relaxation in a fixed cell, 3 runs (8 k-points, cell with vacuum): from 57 s (36 atoms, 10 steps) to 2.7 min (36 atoms, 11 steps) on 4 vCPUs, summing to 4.6 min.", "r²SCAN relaxation in a fixed cell, 6 runs (cell with vacuum): from 27 s (36 atoms, 12 k-points, 9 steps) to 44 s (90 atoms, 8 k-points, 9 steps) on 16 vCPUs (AMD EPYC), summing to 3.6 min.", "r²SCAN single point with band energies, 4 runs (cell with vacuum): from 32 s (54 atoms, 15 k-points, bands at 22 k-points) to 73 s (90 atoms, 15 k-points, bands at 22 k-points) on 16 vCPUs (AMD EPYC), summing to 3.2 min.", "r²SCAN single point with band energies, 2 runs (18 atoms, 40 k-points, bands at 1 k-point): 9 to 10 s each on 4 vCPUs (AMD EPYC).", "HSE06 single point with band energies (18 atoms, 40 k-points, bands at 3 k-points): 20 s on 16 vCPUs (AMD EPYC).", "HSE06 single point, 4 runs (cell with vacuum): from 29 s (36 atoms, 6 k-points) to 49 s (54 atoms, 6 k-points) on 16 vCPUs (AMD EPYC), summing to 2.5 min.", "Together these used 11 vCPU-hours.", "These runs were for 5 cuts of its faces together."]}}